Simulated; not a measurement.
{"formula": "MgNi3(P2O7)2", "space_group": "P2_1/c", "property": "orbital make-up of the electronic states", "method": {"name": "r²SCAN+U (U = 2.4 eV on Ni), with Löwdin's projections of the states", "program": "our DFT code", "known_error": "In our tests on eleven compounds of Cr to Ni, VASP's U, which acts on other orbitals than our DFT code's, gave the d states 1 to 9 points more of the valence edge, in one made the lowest empty state another band's, and moved the d states' centre up by up to 0.4 eV and the anion's p down by up to 0.6 in the five where those were compared, while another choice of orbitals often changes a share by 10 to 60% of itself."}, "notes": ["Our DFT code projects the states on free atoms' orbitals, made orthogonal by Löwdin's method, and our own script averages over energy, so counts and shares are approximate.", "A shell's centre is the mean energy of the middle 80% of its filled states, over all its element's atoms, and its marks are the means around their 10% and 90% points. Its count includes its share of the bonds, so a formally empty shell has one too.", "What a shell has below the lowest energy that is counted, as in the 2s bands of N, O and F, is left out, so its count can be short.", "Energies are from the valence-band top, and states are counted down to −12 eV. A shell may have gaps between its marks, so its centre is a mean and needn't be a level. Weight in a distant band can pull a mark far out, and the centre too.", "The U lowers the filled states of the shell that it acts on and raises the empty ones, so these figures depend on its size.", "The shares of the highest filled and the lowest empty state are means over any states that are degenerate with them. Those within 0.3 eV can differ, since a flatter band nearby can outweigh that state.", "The rest of the states lies in shells that aren't named, such as most elements' outer s, or in no orbital, as between the atoms. Most metals' empty p shells aren't projected on, so their neighbours' counts and shares take in part of that weight.", "The remaining notes are on the crystal's structure and ground state.", "In our tests on oxides of divalent Mn or Ni, the gap in r²SCAN with a U was mostly too narrow, by up to 1.8 eV.", "r²SCAN+U can choose the wrong magnetic order, or give one to a crystal that really has none."], "values": {"filled_shells": {"Ni 3d": {"electrons_per_atom": 8.2, "centre_eV": -2.34, "lower_mark_eV": -5.1, "upper_mark_eV": -0.7}, "P 3p": {"electrons_per_atom": 1.1, "centre_eV": -5.66, "lower_mark_eV": -9.3, "upper_mark_eV": -2.3}, "O 2p": {"electrons_per_atom": 5.1, "centre_eV": -3.28, "lower_mark_eV": -7.1, "upper_mark_eV": -0.6}}, "shares_within_0.3_eV_of_the_valence_band_top_percent": {"O 2p": 75, "Ni 3d": 23, "the rest": 2}, "shares_within_0.3_eV_of_the_conduction_band_bottom_percent": {"Ni 3d": 86, "O 2p": 9, "P 3p": 2, "the rest": 4}, "shares_of_the_highest_filled_state_percent": {"O 2p": 74, "Ni 3d": 24, "the rest": 1}, "shares_of_the_lowest_empty_state_percent": {"Ni 3d": 87, "O 2p": 8, "P 3p": 1, "the rest": 4}}, "structure": {"cell": {"a": 7.181, "b": 7.33, "c": 9.533, "beta": 113.33}, "sites": [["Mg", "2a", 0, 0, 0], ["Ni", "2b", 0.5, 0, 0], ["Ni", "4e", 0.3191, 0.1295, 0.4798], ["P", "4e", 0.086, 0.0914, 0.6981], ["P", "4e", 0.3655, 0.7029, 0.1855], ["O", "4e", 0.1213, 0.2366, 0.5979], ["O", "4e", 0.1281, 0.5489, 0.8238], ["O", "4e", 0.1597, 0.5989, 0.1565], ["O", "4e", 0.218, 0.1235, 0.8698], ["O", "4e", 0.3026, 0.618, 0.5992], ["O", "4e", 0.4767, 0.5815, 0.1148], ["O", "4e", 0.4717, 0.7123, 0.3587]], "relaxed_in": "r²SCAN+U (U = 2.4 eV on Ni)", "starting_structure": "a calculated one from the Materials Project"}, "ground_state": {"method": "r²SCAN+U", "program": "our DFT code", "energy_above_hull_meV_per_atom": 40, "magnetic_order": "antiferromagnetic"}, "run_times": {"this_property": ["Our DFT code, r²SCAN+U single point with density of states (44 atoms, 48 k-points, 504-point k-mesh for the density of states, spin-polarised): 6.4 min on 16 vCPUs (AMD EPYC)."]}}